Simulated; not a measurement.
{"series": "Layers of Al*, on the faces of conductors", "what_changes": "the face", "about": "These values are gathered from the members' own records, and the series may have further members that aren't given here. A pair of members is compared in the methods that have both. The methods disagree on it if two put it in opposite orders, each by more than any stated margin, and it's otherwise too close to tell if one is within that margin. Signs are counted likewise. A percentage is null where the mean size is within the margin. Agreement between methods doesn't show that they're right.", "quantities": [{"quantity": "the rise in the mean energy of a copy from a lone one to 5 a nm², with the layer's energy taken as linear between the calculated counts, in eV", "methods_and_checks": ["Plane-wave PAW DFT. rev-vdW-DF2 made the structures and vibrations, from starts that learned potentials proposed, and r²SCAN+rVV10, optB88-vdW and RPBE are single points on those structures. optB88-vdW is close kin to rev-vdW-DF2, so their agreement shows little. RPBE has no dispersion, so it binds large fragments too weakly, to the slab and to each other. A star marks what is adsorbed. Energies are electronic, with no zero-point energy unless they say so. PET-MAD ran with D3 dispersion. Each layer is the lowest that was found with every copy whole and touching the slab, and with no atom of the slab over about 1.8 Å from its site. It has to repeat with the cell, so an order that doesn't fit is missed. Copies may not come within bonding distance, of about 1.25 single bonds, except by metal, Si or B atoms, or as bare P. Nothing here tests a layer against breaking up, or against a compound of the film. Against the 7 densest layers seen in vacuum on Ru and Rh, the mean absolute error was 0.10 of a layer (17% of the mean size) in rev-vdW-DF2, 0.14 (23%) in r²SCAN+rVV10, 0.10 (17%) in optB88-vdW and 0.08 (14%) in RPBE. Ours end where one more molecule binds by under 30 kT, partly at assumed temperatures, and Cl's and Br's were 56% and 31% too dense in rev-vdW-DF2, though slow sticking may limit the measured ones. Against 2 measured falls of binding with coverage on Ru, the mean absolute error was 0.18 eV (41% of the mean size) in rev-vdW-DF2, 0.15 (34%) in r²SCAN+rVV10, 0.18 (40%) in optB88-vdW and 0.07 (16%) in RPBE. So rev-vdW-DF2 met our pass mark (20% in the layers, and 0.2 eV and 50% in the falls). No measured case was of a large ligand, or on Mo or a compound."], "members": [{"member": "Al₃Sc(111)", "rev-vdW-DF2": 0.01, "r²SCAN+rVV10": 0.1, "optB88-vdW": 0.02, "RPBE": 0.03}, {"member": "Al₃Ta(110)", "rev-vdW-DF2": -0.12, "r²SCAN+rVV10": -0.15, "optB88-vdW": -0.11, "RPBE": -0.12}, {"member": "Al₃Ti(110)", "rev-vdW-DF2": -0.05, "r²SCAN+rVV10": -0.06, "optB88-vdW": -0.04, "RPBE": -0.03}, {"member": "Co(0001)", "note": "Its own record lists doubts.", "rev-vdW-DF2": -0.23, "r²SCAN+rVV10": -0.44, "optB88-vdW": -0.21, "RPBE": -0.35}, {"member": "CoAl(110)", "rev-vdW-DF2": -0.02, "r²SCAN+rVV10": -0.04, "optB88-vdW": -0.01, "RPBE": -0.06}, {"member": "Cu(111)", "rev-vdW-DF2": -0.35, "r²SCAN+rVV10": -0.46, "optB88-vdW": -0.32, "RPBE": -0.48}, {"member": "D0₂₃-ZrAl₃(110)", "rev-vdW-DF2": 0.07, "r²SCAN+rVV10": 0.09, "optB88-vdW": 0.07, "RPBE": 0.1}, {"member": "Ir(100)", "rev-vdW-DF2": 0.09, "r²SCAN+rVV10": 0.08, "optB88-vdW": 0.1, "RPBE": 0.09}, {"member": "Ir(111)", "rev-vdW-DF2": -0.05, "r²SCAN+rVV10": -0.1, "optB88-vdW": -0.03, "RPBE": -0.16}, {"member": "Ir(211)", "rev-vdW-DF2": 0.21, "r²SCAN+rVV10": 0.21, "optB88-vdW": 0.22, "RPBE": 0.15}, {"member": "IrAl(110)", "rev-vdW-DF2": 0.23, "r²SCAN+rVV10": 0.24, "optB88-vdW": 0.23, "RPBE": 0.19}, {"member": "Mo(110)", "rev-vdW-DF2": -0.26, "r²SCAN+rVV10": -0.35, "optB88-vdW": -0.22, "RPBE": -0.32}, {"member": "Mo(111)", "rev-vdW-DF2": -0.02, "r²SCAN+rVV10": 0.07, "optB88-vdW": -0.02, "RPBE": 0.04}, {"member": "Mo(321)", "rev-vdW-DF2": -0.16, "r²SCAN+rVV10": -0.27, "optB88-vdW": -0.13, "RPBE": -0.23}, {"member": "Ni(111)", "rev-vdW-DF2": -0.14, "r²SCAN+rVV10": -0.28, "optB88-vdW": -0.11, "RPBE": -0.24}, {"member": "NiAl(100)", "rev-vdW-DF2": 0.2, "r²SCAN+rVV10": 0.17, "optB88-vdW": 0.23, "RPBE": 0.18}, {"member": "NiAl(110)", "rev-vdW-DF2": -0.29, "r²SCAN+rVV10": -0.39, "optB88-vdW": -0.27, "RPBE": -0.35}, {"member": "Ni₂Al₃(10-11)", "note": "Its own record lists doubts.", "rev-vdW-DF2": -0.01, "r²SCAN+rVV10": -0.07, "optB88-vdW": 0.03, "RPBE": 0.0}, {"member": "Pt(111)", "rev-vdW-DF2": 0.13, "r²SCAN+rVV10": 0.03, "optB88-vdW": 0.15, "RPBE": 0.05}, {"member": "Rh(100)", "rev-vdW-DF2": 0.05, "r²SCAN+rVV10": 0.0, "optB88-vdW": 0.08, "RPBE": 0.02}, {"member": "Rh(111)", "rev-vdW-DF2": -0.1, "r²SCAN+rVV10": -0.18, "optB88-vdW": -0.08, "RPBE": -0.2}, {"member": "Rh(211)", "rev-vdW-DF2": 0.08, "r²SCAN+rVV10": 0.04, "optB88-vdW": 0.1, "RPBE": 0.02}, {"member": "RhAl(110)", "rev-vdW-DF2": 0.15, "r²SCAN+rVV10": 0.14, "optB88-vdW": 0.16, "RPBE": 0.1}, {"member": "Ru(0001)", "rev-vdW-DF2": -0.21, "r²SCAN+rVV10": -0.28, "optB88-vdW": -0.18, "RPBE": -0.32}, {"member": "Ru(10-11)", "rev-vdW-DF2": 0.01, "r²SCAN+rVV10": -0.03, "optB88-vdW": 0.04, "RPBE": -0.04}, {"member": "Ru(10-15)", "rev-vdW-DF2": 0.04, "r²SCAN+rVV10": 0.01, "optB88-vdW": 0.06, "RPBE": -0.02}, {"member": "RuAl(100)", "note": "Its own record lists doubts.", "rev-vdW-DF2": -0.62, "r²SCAN+rVV10": -0.84, "optB88-vdW": -0.56, "RPBE": -0.58}, {"member": "RuAl(110)", "rev-vdW-DF2": -0.05, "r²SCAN+rVV10": -0.09, "optB88-vdW": -0.04, "RPBE": -0.08}, {"member": "W(110)", "rev-vdW-DF2": -0.29, "r²SCAN+rVV10": -0.34, "optB88-vdW": -0.25, "RPBE": -0.33}, {"member": "γ-TiAl(110)", "rev-vdW-DF2": -0.32, "r²SCAN+rVV10": -0.37, "optB88-vdW": -0.3, "RPBE": -0.35}, {"member": "η₂-CuAl(001)", "note": "Its own record lists doubts.", "rev-vdW-DF2": -0.18, "r²SCAN+rVV10": -0.39, "optB88-vdW": -0.1, "RPBE": -0.21}, {"member": "θ-CuAl₂(001)", "rev-vdW-DF2": 0.0, "r²SCAN+rVV10": -0.06, "optB88-vdW": 0.02, "RPBE": 0.03}, {"member": "θ-CuAl₂(101)", "rev-vdW-DF2": -0.09, "r²SCAN+rVV10": -0.04, "optB88-vdW": -0.11, "RPBE": -0.07}], "agreement": {"margin": 0.03, "all methods but RPBE": {"on_each_member's_sign": {"agree": 23, "disagree": 0, "too_close_to_tell": 10}, "on_each_pair's_order": {"agree": 422, "disagree": 20, "too_close_to_tell": 86}}, "all methods": {"on_each_member's_sign": {"agree": 21, "disagree": 1, "too_close_to_tell": 11}, "on_each_pair's_order": {"agree": 407, "disagree": 23, "too_close_to_tell": 98}}, "r²SCAN+rVV10 against rev-vdW-DF2": {"on_each_member's_sign": {"agree": 24, "disagree": 0, "too_close_to_tell": 9}, "on_each_pair's_order": {"agree": 433, "disagree": 15, "too_close_to_tell": 80}, "mean_difference": -0.0533, "mean_absolute_difference_as_percent_of_the_mean_size": 47.2, "mean_absolute_difference_in_changes_between_members_as_percent_of_their_mean_size": 38.5}, "optB88-vdW against rev-vdW-DF2": {"on_each_member's_sign": {"agree": 26, "disagree": 0, "too_close_to_tell": 7}, "on_each_pair's_order": {"agree": 465, "disagree": 0, "too_close_to_tell": 63}, "mean_difference": 0.0215, "mean_absolute_difference_as_percent_of_the_mean_size": 15.5, "mean_absolute_difference_in_changes_between_members_as_percent_of_their_mean_size": 9.2}, "RPBE against rev-vdW-DF2": {"on_each_member's_sign": {"agree": 23, "disagree": 0, "too_close_to_tell": 10}, "on_each_pair's_order": {"agree": 437, "disagree": 6, "too_close_to_tell": 85}, "mean_difference": -0.0379, "mean_absolute_difference_as_percent_of_the_mean_size": 35.4, "mean_absolute_difference_in_changes_between_members_as_percent_of_their_mean_size": 27.6}}}]}